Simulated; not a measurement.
{"formula": "La2Co4InGe3", "space_group": "P-4m2", "property": "relaxed structure and formation energy", "method": {"name": "r²SCAN", "program": "dft", "known_error": "On magnetic metals in our tests, it missed measured formation enthalpies by 0.08 eV per atom and volumes by 2% on average. Its competing phases and elements may have used any of our builds. Put on one zero, their energies agreed within 0.13 meV per atom in nine of ten, but about one magnetic run in fifty ended in another state."}, "notes": ["A learned potential took the relaxation's first steps, and DFT finished it. No distortion of lower symmetry was looked for, except any that an order of spins or orbitals brings, so the crystal may be unstable against one.", "The hull is built from a list of measured and predicted phases of these elements, in the same method. Most of those were relaxed by a learned potential and then loosely by DFT, which in a few left the potential's cell as it was.", "In our tests the cohesive energies of 22 transition metals missed by 0.4 eV per atom on average, and a compound carries its elements' errors in proportion.", "The states at the Fermi level are averaged over about 0.1 eV.", "A label such as Co1 counts that element's sites, in the structure's order.", "Our list of phases has no other structure of this formula, so none was compared.", "r²SCAN puts the magnetic metals Cr, Fe and Co too low in energy beside many of their compounds, so one that has been made can seem unstable, most of all where that element is among its competing phases. In our tests, the formation energies of CoSb, Co₂P, Zr₂Co, HfCo₂, FeGe, FeSi and Cr₃Si lay about 0.1 to 0.2 eV per atom above measured ones, but those of Pt's alloys with Cr or Fe (CrPt₃, FePt, FePt₃ and Fe₃Pt) lay about as far below.", "r²SCAN can give a metal moments that are too large, or that the real one lacks, and can choose the wrong order."], "values": {"formation_energy_eV_per_atom": -0.366, "energy_above_hull_meV_per_atom": 137, "cohesive_energy_eV_per_atom": 4.45, "band_gap_eV": 0.0, "states_at_fermi_level_per_eV_per_atom": 0.55, "unenhanced_sommerfeld_coefficient_mJ_per_K2_per_mol_of_atoms": 1.29, "density_g_per_cm3": 7.64, "volume_Å3_per_atom": 18.4, "magnetic_order": "ferrimagnetic", "kind_of_order_is_decided_in_this_method": true, "net_moment_μB_per_formula_unit": 0.02, "dimensions_of_bonding": 3, "is_polar": false, "nearest_neighbours_Å": {"Co–Ge": 2.44, "Co–In": 2.59, "La–Ge": 3.2}, "neighbours": {"La": "6 Ge (4 at 3.20 and 2 at 3.48 Å), 8 Co (4 at 3.22 and 4 at 3.23 Å) and 2 In at 3.48 Å [1 more Ge at 3.69 Å]", "Co1 and Co2": "4 Ge at 2.44 Å, 4 Co at 2.97 Å and 4 La at 3.22 Å", "Co3": "3 Ge (1 at 2.48 and 2 at 2.59 Å), 2 In at 2.59 Å and 4 La at 3.23 Å", "In": "4 Co at 2.59 Å, 4 Ge at 2.97 Å and 4 La at 3.48 Å [distorted cuboctahedron]", "Ge1": "4 Co at 2.59 Å, 4 In at 2.97 Å and 4 La at 3.48 Å [distorted cuboctahedron]", "Ge2": "5 Co (4 at 2.44 and 1 at 2.48 Å) and 4 La at 3.20 Å [1 more La at 3.69 Å]"}, "shortest_distances_of_other_pairs_Å": {"Ge–Ge": 3.86}, "lowest_mixture_of_other_formulas": [{"formula": "LaCo2Ge2", "space_group": "I4/mmm", "share_of_atoms": 0.75, "formation_energy_eV_per_atom": -0.537, "structure_is_from": "the Materials Project"}, {"formula": "LaIn2", "space_group": "Imma", "share_of_atoms": 0.15, "formation_energy_eV_per_atom": -0.67, "structure_is_from": "the Materials Project"}, {"formula": "Co", "share_of_atoms": 0.1}], "energy_above_that_mixture_meV_per_atom": 137}, "structure": {"cell": {"a": 4.195, "c": 10.456}, "sites": [["La", "2g", 0, 0.5, 0.2342], ["Co", "1a", 0, 0, 0], ["Co", "1b", 0.5, 0.5, 0], ["Co", "2g", 0, 0.5, 0.6446], ["In", "1c", 0.5, 0.5, 0.5], ["Ge", "1d", 0, 0, 0.5], ["Ge", "2g", 0, 0.5, 0.8815]], "relaxed_in": "r²SCAN", "before_relaxation": {"source": "a guess, made by putting other elements into a known structure and scaling its cell", "space_group": "P-4m2", "cell": {"a": 4.144, "c": 10.02}, "sites": [["La", "2g", 0, 0.5, 0.254], ["Co", "1a", 0, 0, 0], ["Co", "1b", 0.5, 0.5, 0], ["Co", "2g", 0, 0.5, 0.6315], ["In", "1c", 0.5, 0.5, 0.5], ["Ge", "1d", 0, 0, 0.5], ["Ge", "2g", 0, 0.5, 0.8709]]}}, "notes_on_the_results": {"notes": ["The formation energy is relative to double hcp La, ferromagnetic fcc Co (lower in r²SCAN than its usual form), tetragonal In and diamond Ge.", "Its opposed Co moments are equal, as in an antiferromagnet, and it counts as ferrimagnetic only because no symmetry relates their sites."]}, "run_times": {"relaxation_and_ground_state": ["The learned potential PET-OMat, first guess at the structure, which DFT may not use (10 atoms): 6 s on 4 vCPUs (AMD EPYC).", "r²SCAN single point, 21 runs (10 atoms): from 14 s (196 k-points, light settings) to 52 s (196 k-points, spin-polarised, light settings) on 4 vCPUs (AMD EPYC), summing to 11 min.", "r²SCAN single point, 17 runs (spin-polarised): from 16 s (20 atoms, 98 k-points, light settings) to 99 s (20 atoms, 288 k-points) on 16 vCPUs (AMD EPYC), summing to 10 min.", "r²SCAN relaxation, 9 runs (spin-polarised): from 26 s (10 atoms, 196 k-points, 6 steps) to 1.9 min (20 atoms, 100 k-points, 6 steps) on 16 vCPUs (AMD EPYC), summing to 6.8 min.", "r²SCAN single point with band energies (10 atoms, 576 k-points, bands at 240 k-points, spin-polarised): 61 s on 16 vCPUs (AMD EPYC).", "Together these used 5.6 vCPU-hours."]}}